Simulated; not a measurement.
{"formula": "Ta5NbRu4", "space_group": "C2/m", "property": "relaxed structure and formation energy", "method": {"name": "r²SCAN", "program": "dft", "known_error": "On alloys and other crystals with few anions or none in our tests, it missed measured formation enthalpies by 0.05 eV per atom and volumes by 1.5% on average. Its competing phases and elements may have used any of our builds. Put on one zero, their energies agreed within 0.13 meV per atom in nine of ten, but about one magnetic run in fifty ended in another state."}, "notes": ["A learned potential took the relaxation's first steps, and DFT finished it. No distortion of lower symmetry was looked for, except any that an order of spins or orbitals brings, so the crystal may be unstable against one.", "The values with spin–orbit coupling rest on a further run, with no atom moved. All the others leave it out.", "The hull is built from a list of measured and predicted phases of these elements, in the same method. Most of those were relaxed by a learned potential and then loosely by DFT, which in a few left the potential's cell as it was.", "In our tests the cohesive energies of 22 transition metals missed by 0.4 eV per atom on average, and a compound carries its elements' errors in proportion.", "The states at the Fermi level are averaged over about 0.1 eV.", "A label such as Ta1 counts that element's sites, in the structure's order.", "The formation energy is relative to bcc Ta, bcc Nb and hcp Ru.", "Our list of phases has no other structure of this formula, so none was compared."], "structure": {"cell": {"a": 13.55, "b": 4.497, "c": 5.477, "beta": 105.66}, "sites": [["Ta", "2a", 0, 0, 0], ["Ta", "4i", 0.1997, 0, 0.2981], ["Ta", "4i", 0.401, 0, 0.1016], ["Nb", "2c", 0, 0, 0.5], ["Ru", "4i", 0.2038, 0, 0.8017], ["Ru", "4i", 0.3962, 0, 0.5907]], "relaxed_in": "r²SCAN", "before_relaxation": {"source": "a calculated one from the Alexandria database", "space_group": "C2/m", "cell": {"a": 13.678, "b": 4.516, "c": 5.51, "beta": 105.86}, "sites": [["Ta", "2a", 0, 0, 0], ["Ta", "4i", 0.1996, 0, 0.2977], ["Ta", "4i", 0.4013, 0, 0.1022], ["Nb", "2c", 0, 0, 0.5], ["Ru", "4i", 0.2035, 0, 0.8029], ["Ru", "4i", 0.395, 0, 0.5902]]}}, "values": {"formation_energy_eV_per_atom": -0.335, "energy_above_hull_meV_per_atom": 55, "cohesive_energy_eV_per_atom": 7.47, "band_gap_eV": 0.0, "states_at_fermi_level_per_eV_per_atom": 0.7, "unenhanced_sommerfeld_coefficient_mJ_per_K2_per_mol_of_atoms": 1.66, "density_g_per_cm3": 14.49, "volume_Å3_per_atom": 16.07, "magnetic_order": "none", "formation_energy_with_spin_orbit_eV_per_atom": -0.343, "band_gap_with_spin_orbit_eV": 0.0, "states_at_fermi_level_with_spin_orbit_per_eV_per_atom": 0.71, "dimensions_of_bonding": 3, "is_polar": false, "nearest_neighbours_Å": {"Ta–Ru": 2.7, "Ta–Nb": 2.74}, "neighbours": {"Ta1": "2 Nb at 2.74 Å, 6 Ta (4 at 2.75 and 2 at 2.76 Å) and 6 Ru (4 at 3.22 and 2 at 3.23 Å)", "Ta2": "7 Ru at 2.71 to 2.75 Å, 6 Ta (1 at 2.76, 2 at 3.18 and 3 at 3.19 Å) and 1 Nb at 3.19 Å", "Ta3": "6 Ru at 2.70 to 2.81 Å, 6 Ta (2 at 2.75 and 4 at 3.17 to 3.19 Å) and 2 Nb at 3.17 Å", "Nb": "8 Ta (2 at 2.74, 4 at 3.17 and 2 at 3.19 Å) and 6 Ru (4 at 2.77 and 2 at 2.81 Å)", "Ru1": "8 Ta (7 at 2.73 to 2.79 and 1 at 3.23 Å), 1 Nb at 2.81 Å and 5 Ru (1 at 3.12, 2 at 3.14 and 2 at 3.15 Å)", "Ru2": "8 Ta (6 at 2.70 to 2.81 and 2 at 3.22 Å), 2 Nb at 2.77 Å and 4 Ru (1 at 3.12, 2 at 3.15 and 1 at 3.23 Å)"}, "lowest_mixture_of_other_formulas": [{"formula": "Ta3NbRu2", "space_group": "Cmmm", "share_of_atoms": 0.6, "formation_energy_eV_per_atom": -0.365, "structure_is_from": "Alexandria"}, {"formula": "TaRu", "space_group": "P2/m", "share_of_atoms": 0.4, "formation_energy_eV_per_atom": -0.429, "structure_is_from": "our own calculations"}], "energy_above_that_mixture_meV_per_atom": 55}, "notes_on_the_results": {"notes": ["No lower state came from starting with parallel or opposed spins. The first, coarse run had moments, which died in the relaxation."]}, "run_times": {"relaxation_and_ground_state": ["The learned potential PET-MAD, first guess at the structure, which DFT may not use (10 atoms): 15 s on 4 vCPUs (AMD EPYC).", "r²SCAN single point, 3 runs (10 atoms): from 12 s (200 k-points, light settings) to 14 s (240 k-points, light settings) on 4 vCPUs (AMD EPYC), summing to 40 s.", "r²SCAN single point, 9 runs: from 6 s (10 atoms, 200 k-points, spin-polarised, light settings) to 23 s (20 atoms, 120 k-points, spin-polarised, light settings) on 16 vCPUs (AMD EPYC), summing to 97 s.", "r²SCAN relaxation, 2 runs (10 atoms, 240 k-points, spin-polarised, 6 steps): 17 to 29 s each on 16 vCPUs (AMD EPYC).", "r²SCAN single point with band energies (10 atoms, 315 k-points, bands at 433 k-points): 19 s on 16 vCPUs (AMD EPYC).", "r²SCAN single point with density of states (10 atoms, 128 k-points, 1,024-point k-mesh for the density of states): 10 s on 16 vCPUs (AMD EPYC).", "r²SCAN+SOC single point with density of states (10 atoms, 128 k-points, 1,024-point k-mesh for the density of states): 39 s on 16 vCPUs (AMD EPYC).", "Together these used 60 vCPU-minutes."]}}